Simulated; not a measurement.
{"formula": "FeCo3", "space_group": "Fm-3m", "property": "magnetic ground state among collinear orders", "method": {"name": "r²SCAN", "program": "dft", "known_error": "On metals of V to Ni other than oxides and halides in our tests, it told rightly whether a magnet has a net moment or is an antiferromagnet in 82 of 96, made strong magnets' net moments 14% too large on average, and gave moments to 13 of 22 that have no magnetic order. Its competing phases and elements may have used one too. Put on one zero, their energies agreed within 0.13 meV per atom in nine of ten, but about one magnetic run in fifty ended in another state."}, "notes": ["The moments are spins alone, and a site's is that within a sphere whose radius is about 0.4 of its atom's shortest bond.", "A label such as Co1 counts that element's sites, in the structure's order.", "Moments that are too large can reverse the polarisation's sign, as they do in iron.", "r²SCAN puts the magnetic metals Cr, Fe and Co too low in energy beside many of their compounds, so one that has been made can seem unstable, most of all where that element is among its competing phases.", "In our tests r²SCAN made most magnetic metals' net moments too large, a few by over half. A weak moment can be several times too large, and even a large one may not be real."], "caution": "Some of these results are doubtful; see the notes after them.", "values": {"magnetic_order": "ferromagnetic", "kind_of_order_is_decided_in_this_method": true, "net_moment_μB_per_formula_unit": 8.57, "magnetisation_T": 2.24, "site_moments_μB": {"Fe": 2.94, "Co1": 2.08, "Co2": 2.01}, "spin_polarisation_at_fermi_level_percent": -71, "list_of_orders": [{"order": "parallel spins", "energy_meV_per_magnetic_atom": 0}, {"order": "spins opposed in 1/4 of the Co2–Fe pairs at 2.44 Å, 1/4 of the Co1–Co2 pairs at 2.44 Å and 1/3 of the Co1–Fe pairs at 2.82 Å", "energy_meV_per_magnetic_atom": 214}, {"order": "spins opposed in none of the Co2–Fe pairs at 2.44 Å, all of the Co1–Co2 pairs at 2.44 Å and all of the Co1–Fe pairs at 2.82 Å", "energy_meV_per_magnetic_atom": 305}, {"order": "Co opposed to Fe (spins opposed in all of the Co2–Fe pairs at 2.44 Å, none of the Co1–Co2 pairs at 2.44 Å and all of the Co1–Fe pairs at 2.82 Å)", "energy_meV_per_magnetic_atom": 404}]}, "structure": {"cell": {"a": 5.634}, "sites": [["Fe", "4a", 0, 0, 0], ["Co", "4b", 0.5, 0.5, 0.5], ["Co", "8c", 0.25, 0.25, 0.25]], "relaxed_in": "r²SCAN", "starting_structure": "an ordered model of a disordered alloy, made by putting other elements into a structure from the Materials Project or the Crystallography Open Database and relaxing it with the learned potential PET-OMat"}, "ground_state": {"method": "r²SCAN", "program": "dft", "energy_above_hull_meV_per_atom": 29}, "notes_on_the_results": {"notes": ["By their coarse meshes of k-points, the list's energies can be several meV off.", "The polarisation is averaged over about 0.1 eV, and is negative since it favours the minority spin.", "This is the lowest state found from 13 collinear starts. The list's distances and energies, per Fe or Co atom, are from rougher runs with fewer k-points, on the structure relaxed from parallel spins. With the two compared states relaxed and with the full k-points, the best other state of short period (spins opposed in half of the Co2–Fe pairs at 2.44 Å, half of Co1–Co2 at 2.44 Å and 1/3 of Co1–Fe at 2.82 Å) lies 290 meV per Fe or Co atom higher. An order that turns over less often, as with two layers up and two down, lies closer to parallel spins, at +189 meV per Fe or Co atom with the full k-points, but isn't counted as the best other state. The list leaves out further states, from +343 up."]}}